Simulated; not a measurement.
{"formula": "CaLaCuGe3", "space_group": "Fmmm", "property": "electric field gradients and quadrupole couplings", "method": {"name": "r²SCAN", "program": "dft", "known_error": "In our tests on 74 crystals, 83 quadrupole couplings of various elements lay typically 10% from the measured ones, and within 25% four times in five, though small ones can be far off."}, "notes": ["The gradients are for atoms at rest. Vzz is the tensor's principal value of largest size. A coupling is the size of eQVzz/h, for the isotope's tabulated quadrupole moment Q (Stone, IAEA, INDC(NDS)-0833, 2021). A site's number counts its element's sites in the structure's order."], "caution": "Some of these results are doubtful; see the notes after them.", "values": {"sites": {"Ca": {"Vzz_1e21_V_per_m2": 0.28, "asymmetry": 0.09, "isotope": "43Ca", "quadrupole_coupling_size_MHz": 0.274, "highest_NQR_line_MHz": 0.059}, "La": {"Vzz_1e21_V_per_m2": -2.05, "asymmetry": 0.12, "isotope": "139La", "quadrupole_coupling_size_MHz": 10.2, "highest_NQR_line_MHz": 2.18}, "Cu": {"Vzz_1e21_V_per_m2": 3.22, "asymmetry": 0.21, "Vzz_axis": "along b", "isotope": "63Cu", "quadrupole_coupling_size_MHz": 17.1, "highest_NQR_line_MHz": 8.63}, "Ge1": {"Vzz_1e21_V_per_m2": 9.66, "asymmetry": 0.21, "isotope": "73Ge", "quadrupole_coupling_size_MHz": 45.8, "highest_NQR_line_MHz": 7.61}, "Ge2": {"Vzz_1e21_V_per_m2": 8.71, "asymmetry": 0.42, "isotope": "73Ge", "quadrupole_coupling_size_MHz": 41.3, "highest_NQR_line_MHz": 6.78}}}, "structure": {"cell": {"a": 8.371, "b": 8.763, "c": 14.424}, "sites": [["Ca", "8f", 0.25, 0.25, 0.25], ["La", "8h", 0, 0.2426, 0], ["Cu", "8i", 0, 0, 0.3324], ["Ge", "8i", 0, 0, 0.1714], ["Ge", "16n", 0.241, 0, 0.4139]], "relaxed_in": "r²SCAN", "starting_structure": "a guess, made by putting other elements into another crystal's structure, and relaxing or resizing it with learned potentials"}, "ground_state": {"method": "r²SCAN", "program": "dft", "energy_above_hull_meV_per_atom": 2, "magnetic_order": "none"}, "notes_on_the_results": {"notes": ["By Löwdin's projections, Cu's d orbitals hold 9.72 electrons, and dxy + dx²−y² − (dxz + dyz)/2 − dz² is −0.07, with z along the axis of Vzz. These counts move charge from anions to cations, so they compare only between sites with like neighbours, and to about 0.03 electron. A positive imbalance makes Vzz more positive, but uneven p orbitals, which aren't counted, often outweigh it.", "At Ca, La, Ge1 and Ge2, a coarser mesh of k-points may change the gradient by up to a quarter, or by 0.04 × 10²¹ V/m² where it is small."]}, "run_times": {"this_property": ["r²SCAN single point with electric field gradients, 2 runs (12 atoms): 15 s (360 k-points) and 29 s (768 k-points) on 16 vCPUs (AMD EPYC).", "r²SCAN single point (12 atoms, 360 k-points): 19 s on 16 vCPUs (AMD EPYC).", "Together these used 17 vCPU-minutes."]}}